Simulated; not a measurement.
{"formula": "K3BAs2", "space_group": "C2/c", "property": "point defect", "of": {"defect": "Ge on As's site"}, "method": {"name": "HSE06 supercell at one k-point, with the atoms held where r²SCAN+rVV10 left them after a search in PBEsol, and corrected for its size", "program": "VASP 6.6.1, with our DFT code for the band gap and the permittivities, and pydefect 0.10.1 for the correction", "known_error": "Only two deep acceptors' levels were checked, which were 0.06 and 0.13 eV deeper than measured; it binds localised holes less deeply than our study in r²SCAN, by up to 2 eV in the widest gaps."}, "notes": ["Charges from +1 to −1 were calculated, in a supercell of 48 atoms whose images lie 10.5 Å apart. There, at one mean-value k-point, away from Γ, VASP relaxed eight defect structures with PBEsol, and then, with r²SCAN+rVV10, the best at each charge that the defect held. A relaxation stops, often at its first step in the second functional, once it is predicted to gain under 4 meV more in the first or 8 meV in the second, and that gain is counted. One that runs out of steps may have up to 50 meV left. The size correction (after Kumagai and Oba) uses a static permittivity of 6.6 to 11.4 by axis.", "Only the nearest neighbours are listed, so longer bonds may be left out.", "The remaining notes are on the crystal's structure and ground state.", "The gap in r²SCAN+rVV10 is typically 20 to 30% too narrow, by our tests."], "values": {"host_band_gap_eV": 2.1, "stable_charges": [0, -1], "further_charges_may_be_stable": true, "transition_levels": [{"charges": "0/-1", "above_valence_band_eV": 1.08, "below_conduction_band_eV": 1.02}]}, "structure": {"cell": {"a": 9.483, "b": 8.987, "c": 9.194, "beta": 111.88}, "sites": [["K", "4e", 0, 0.1475, 0.25], ["K", "8f", 0.2025, 0.4467, 0.982], ["B", "4e", 0, 0.7838, 0.25], ["As", "8f", 0.1324, 0.2214, 0.6424]], "relaxed_in": "r²SCAN+rVV10", "starting_structure": "a calculated one from the Materials Project"}, "ground_state": {"method": "r²SCAN+rVV10", "program": "our DFT code", "energy_above_hull_meV_per_atom": 0, "magnetic_order": "none"}, "notes_on_the_results": {"notes": ["VASP then ran HSE06 on three of the defect's structures and on the perfect cell, with the atoms held. Those are the states that were stable in r²SCAN or might become so, and the hybrid hasn't tested any other charge. The valence-band top is the perfect cell's highest level, moved by r²SCAN's step from its k-point to the true top, and the gap of 2.1 eV is HSE06's by our DFT code.", "As the Fermi level rises through the gap, the defect's charge goes from 0 to −1. (0/−1) lies 1.08 eV above the valence-band top and 1.02 eV below the conduction-band bottom. No positive state was found to be stable in the gap (but no starting structure put a second hole into the first one's distortion).", "Counting from the valence-band top, the study from r²SCAN+rVV10's energies, in the same gap, has (0/−1) at 1.43 eV. That study's energy at a charge of 0 isn't plain r²SCAN's, whose self-interaction tends to spread a carrier. The trapped hole's energy is taken from its orbital, as calculated in the same structure without that carrier.", "At a charge of −1, it has 1 B at 1.91 Å, where As had 1 B at 1.87 Å. At a charge of 0, with one unpaired electron and 69% of the atoms' spin on one Ge and one As, it has 1 B at 1.93 Å, where As had 1 B at 1.87 Å.", "With self-interaction taken out, the study in r²SCAN traps a hole 1.43 eV from the valence-band top, at a charge of 0. Methods can differ by half an eV or more on such a carrier, even on one structure."]}, "run_times": {"this_property": ["Our DFT code, r²SCAN single point, 2 runs (12 atoms): 8 s (32 k-points) and 21 s (128 k-points) on 4 vCPUs (AMD EPYC).", "Our DFT code, r²SCAN single point with band energies (12 atoms, 32 k-points, bands at 72 k-points): 10 s on 16 vCPUs (AMD EPYC).", "Our DFT code, r²SCAN single point with band energies, 2 runs (12 atoms, 32 k-points): 11 s (bands at 15 k-points) and 15 s (bands at 21 k-points) on 4 vCPUs (AMD EPYC).", "Our DFT code, HSE06 single point with band energies (12 atoms, 45 k-points, bands at 4 k-points): 2.8 min on 16 vCPUs (AMD EPYC).", "Our DFT code, r²SCAN single point with band energies (12 atoms, 75 k-points, bands at 4 k-points): 11 s on 4 vCPUs (AMD EPYC).", "Our DFT code, r²SCAN DFPT Γ-point phonons, permittivity and Born charges with their ground state (12 atoms, 45 k-points, further k-points of its own for the field's response): 36 s on 16 vCPUs (AMD EPYC).", "pydefect, finite-size charge corrections, 15 runs: 2 to 3 s each on 4 vCPUs (AMD EPYC), summing to 35 s.", "Its runs, timed or not, include those on the perfect crystal, and the semilocal search for the defect's structures."]}}